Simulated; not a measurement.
{"material": "Ga on AlAs(001)", "family": "semiconductors under one contact", "design": {"semiconductor": "AlAs", "face": "(001)", "contact": "Ga"}, "name": "Ga on AlAs(001)", "semiconductor": "AlAs", "semiconductor_face": "(001)", "contact": "Ga", "contact_structure": "α-gallium", "contact_space_group": "Cmce", "spin": "none, so any magnetic order is left out", "terminating_element": null, "segregated_element": null, "method": "Periodic cells of alternating semiconductor and contact, each with two interfaces and its own orientation of the contact, which takes the strain. The learned potential PET-MAD chose each cell's endings and arrangement. Our DFT code then relaxed all but the semiconductor's middle in r²SCAN (PAW, 480 eV). A barrier joins r²SCAN's Fermi level to the bulk's HSE06 band edges through the electrostatic potential in that middle, with spin–orbit coupling in the valence edge. It and the interface energy are means of the cell's two interfaces. The interface energy is against the bulk semiconductor and the strained contact, whose strain energy is the learned potential's, at the chemical potentials given, and against the pure element for any added atoms. A relaxation has settled once its forces are under 0.12 eV/Å and the next step promises under 0.03 eV, or once they are under 0.35 eV/Å and two steps have gained under 0.03 eV.", "check_against_measurements": {"summary": "The calculated electron barriers were compared with 84 published values, for cleanly laid metals and a few silicides on 16 semiconductors, and their difference between two semiconductors under one contact was 0.42 eV off (root mean square), or 0.38 eV without two partly finished cases. Diamond, SiC, GaN and ZnO were then set aside, as their barriers had been 0.6 to 1.2 eV off in separate checks of changing the contact, and on the other eleven it was 0.30 eV off, against 0.58 eV for predicting none, with barriers that were 0.16 eV too low on average, and nearly 0.4 eV on ZnS, ZnTe and CdTe. The difference between two contacts on one III–V crystal was worse than predicting none, and so was that between two nitrides or other such compounds on Si or Ge. On Ge, counting a later comparison, six of the seven contacts that were calculated under 0.35 eV measure 0.49 to 0.60. The ordered alloys, InAs, GaSb, AlSb, AlP, BP, BAs, BeTe, CdSe, the polar faces of CdS, compound contacts on any of these but Si and Ge, hole barriers, interface energies and the effect of changing the face are unchecked.", "properties": {"electron barrier": {"bar": "missed, with an error in a change of 0.42 eV, against a bar of 0.40 and 1.50 for predicting no change, once two partly finished cases are counted", "least_change_taken_as_resolved": "0.45 eV"}}, "failed": {"a barrier's change between two contacts on one III–V crystal": "an error in a change of 0.22 eV, against a bar of 0.40 and 0.17 for predicting no change", "a barrier's change between two nitrides or other such compounds on Si or Ge": "an error in a change of 0.36 eV, against a bar of 0.40 and 0.26 for predicting no change"}}, "notes": ["arsenic's chemical potential is against its layers as r²SCAN relaxed them, which lie much further apart than in grey arsenic", "every interface is clean and at 0 K; the search lets the outer 3 to 4 Å of each crystal mix, which for a reactive metal can take up most or all of the contact, as that may be only 11 Å thick", "the search is short and can miss the lowest arrangement, and the barriers have no image lowering or band bending", "the k-mesh is shifted to leave out the zone's centre, so states at a band's very edge aren't sampled; a negative barrier means that the Fermi level lies in the band, and its size is rough", "VASP supplied the band edges' small steps from the k-mesh to the true extrema, and the spin–orbit shift"], "caution": "Some of these results are doubtful; see the notes after them.", "electron_barrier_eV": 0.99, "hole_barrier_eV": 1.01, "hse06_band_gap_eV": 1.99, "interface_energy_J_per_m2": 0.67, "values_are": "means over the cells", "cells_without_a_result": 0, "barrier_standard_error_eV": 0.1, "barrier_standard_error_is": "from the 0.14 eV by which such a contact's cells usually scatter", "chemical_potentials_against_the_elements_eV": {"Al": -0.63, "As": -0.63, "Ga": 0.0}, "cells": [{"contact_face": "(110)", "contact_strains_percent": [1.8, -0.8], "area_angstrom2": 80.6, "formula": "Al40As45Ga63", "electron_barrier_eV": 0.94, "hole_barrier_eV": 1.05, "interface_energy_J_per_m2": 0.64, "k_mesh": [4, 4, 1], "largest_force_eV_per_angstrom": 0.058, "relaxation_settled": true, "thickest_mixed_layer_angstrom": 0.0, "contact_atoms": 63, "contact_atoms_over_3.6_angstrom_from_the_semiconductors": 53, "structure_from_the_learned_potential": {"lattice_angstrom": [[4.014, 8.028, 0.0], [-8.028, 4.014, 0.0], [4.109, 3.353, 40.238]], "species": ["Ga", "Ga", "Ga", "Ga", "Ga", "Ga", "Ga", "Ga", "Ga", "Ga", "Ga", "Ga", "Ga", "Ga", "Ga", "Ga", "As", "As", "As", "As", "As", "Al", "Al", "Al", "Al", "Al", "As", "As", "As", "As", "As", "Al", "Al", "Al", "Al", "Al", "As", "As", "As", "As", "As", "Al", "Al", "Al", "Al", "Al", "As", "As", "As", "As", "As", "Al", "Al", "Al", "Al", "Al", "As", "As", "As", "As", "As", "Al", "Al", "Al", "Al", "Al", "As", "As", "As", "As", "As", "Al", "Al", "Al", "Al", "Al", "As", "As", "As", "As", "As", "Al", "Al", "Al", "Al", "Al", "As", "As", "As", "As", "As", "Al", "Al", "Al", "Al", "Al", "As", "As", "As", "As", "As", "Ga", "Ga", "Ga", "Ga", "Ga", "Ga", "Ga", "Ga", "Ga", "Ga", "Ga", "Ga", "Ga", "Ga", "Ga", "Ga", "Ga", "Ga", "Ga", "Ga", "Ga", "Ga", "Ga", "Ga", "Ga", "Ga", "Ga", "Ga", "Ga", "Ga", "Ga", "Ga", "Ga", "Ga", "Ga", "Ga", "Ga", "Ga", "Ga", "Ga", "Ga", "Ga", "Ga", "Ga", "Ga", "Ga", "Ga"], "cartesian_positions_angstrom": [[-2.247, 1.856, -15.568], [-1.59, 10.186, -15.792], [-3.228, 6.025, -15.784], [0.13, 4.069, -15.737], [-3.882, 11.736, -15.628], [-5.826, 6.312, -15.4], [-2.102, 4.137, -14.369], [1.839, 7.478, -14.441], [-1.989, 8.0, -14.328], [2.088, 4.664, -14.219], [-5.863, 4.14, -14.135], [0.004, 4.095, -12.813], [3.99, 7.972, -12.846], [-3.962, 8.064, -12.839], [-0.022, 7.932, -12.825], [-3.941, 3.973, -12.667], [-0.023, 2.01, -11.477], [-4.014, 6.06, -11.372], [0.037, 9.947, -11.369], [-0.025, 6.025, -11.296], [-4.011, 10.035, -11.351], [-6.047, 6.023, -9.994], [-1.979, 1.988, -9.959], [2.011, 6.014, -9.922], [-1.988, 10.033, -9.95], [-2.037, 6.044, -9.907], [-6.016, 4.025, -8.553], [-2.015, 4.003, -8.54], [1.995, 3.994, -8.534], [2.023, 8.026, -8.52], [-2.011, 8.047, -8.505], [-4.017, 4.015, -7.109], [-8.013, 4.011, -7.1], [-0.009, 4.012, -7.104], [-4.026, 8.024, -7.095], [0.007, 8.034, -7.094], [-0.002, 10.041, -5.681], [-4.013, 6.016, -5.682], [-4.015, 10.033, -5.681], [0.001, 2.005, -5.682], [0.001, 6.02, -5.685], [2.007, 6.021, -4.257], [-2.007, 2.007, -4.257], [-2.007, 6.021, -4.257], [-2.007, 10.034, -4.257], [-6.021, 6.021, -4.257], [2.007, 8.028, -2.838], [-2.007, 4.014, -2.838], [-2.007, 8.028, -2.838], [-6.021, 4.014, -2.838], [2.007, 4.014, -2.838], [-4.014, 8.028, -1.419], [4.014, 8.028, -1.419], [0.0, 4.014, -1.419], [0.0, 8.028, -1.419], [-4.014, 4.014, -1.419], [-4.014, 10.034, 0.0], [0.0, 2.007, 0.0], [0.0, 6.021, 0.0], [-4.014, 2.007, 0.0], [-4.014, 6.021, 0.0], [-2.007, 6.021, 1.419], [-2.007, 10.034, 1.419], [-6.021, 6.021, 1.419], [2.007, 6.021, 1.419], [-2.007, 2.007, 1.419], [-2.007, 8.028, 2.838], [-6.021, 4.014, 2.838], [2.007, 4.014, 2.838], [2.007, 8.028, 2.838], [-2.007, 4.014, 2.838], [0.0, 4.014, 4.257], [0.0, 8.028, 4.257], [-4.014, 4.014, 4.257], [-4.014, 8.028, 4.257], [0.0, 0.0, 4.257], [0.009, 6.022, 5.684], [-4.014, 2.004, 5.685], [-4.005, 6.021, 5.679], [-4.02, 10.034, 5.687], [-0.007, 2.006, 5.68], [-1.996, 6.022, 7.095], [-6.02, 6.026, 7.082], [-2.01, 2.001, 7.103], [-2.011, 10.033, 7.1], [2.008, 6.022, 7.116], [-1.979, 4.015, 8.52], [-6.014, 4.026, 8.508], [1.99, 8.03, 8.553], [-2.026, 8.023, 8.535], [-6.009, 8.014, 8.537], [-3.995, 4.053, 9.904], [4.027, 8.029, 9.926], [0.021, 3.99, 9.949], [-0.036, 8.031, 9.962], [-4.02, 7.993, 9.976], [-4.056, 2.073, 11.321], [0.038, 1.981, 11.402], [-3.974, 10.033, 11.352], [-0.039, 5.991, 11.377], [-3.951, 5.989, 11.42], [-2.007, 10.203, 12.851], [-2.036, 1.972, 12.722], [-5.951, 5.808, 12.809], [2.023, 6.257, 12.642], [-1.977, 5.917, 12.956], [-1.647, 8.095, 14.194], [1.133, 8.139, 14.191], [-6.615, 4.008, 14.525], [-2.093, 3.848, 14.435], [-5.822, 7.09, 15.007], [2.139, 5.744, 15.134], [-0.599, 1.56, 15.247], [-0.297, 6.717, 15.887], [-3.553, 8.463, 15.838], [-4.285, 4.093, 15.677], [1.88, 8.149, 16.728], [-2.086, 10.451, 16.674], [-0.046, 4.146, 16.091], [-4.274, 6.307, 17.004], [-4.622, 10.215, 17.546], [-0.598, 8.471, 17.735], [-6.775, 6.604, 17.69], [-2.365, 4.407, 17.423], [1.679, 4.909, 18.828], [-2.326, 6.91, 18.651], [-0.272, 0.774, 18.465], [-4.192, 2.927, 18.509], [-4.858, 6.839, 19.614], [-0.853, 4.862, 19.555], [-2.742, 10.976, 19.454], [1.366, 8.964, 19.493], [0.872, 6.702, 20.535], [-3.116, 8.713, 20.518], [-0.825, 2.597, 20.655], [-4.946, 4.542, 20.58], [-5.712, 8.593, 21.504], [-1.614, 6.64, 21.469], [-7.367, 4.75, 21.551], [-3.39, 2.603, 21.452], [0.892, 3.227, 23.126], [-3.334, 5.099, 22.569], [2.796, 7.203, 22.303], [-1.116, 9.099, 22.34], [-5.712, 5.152, 23.696], [-1.623, 3.155, 23.327], [-3.696, 9.113, 23.151], [0.358, 7.022, 23.355]]}, "structure_relaxed_in_r2scan": {"lattice_angstrom": [[4.014, 8.028, 0.0], [-8.028, 4.014, 0.0], [4.068, 3.314, 40.265]], "species": ["Ga", "Ga", "Ga", "Ga", "Ga", "Ga", "Ga", "Ga", "Ga", "Ga", "Ga", "Ga", "Ga", "Ga", "Ga", "Ga", "As", "As", "As", "As", "As", "Al", "Al", "Al", "Al", "Al", "As", "As", "As", "As", "As", "Al", "Al", "Al", "Al", "Al", "As", "As", "As", "As", "As", "Al", "Al", "Al", "Al", "Al", "As", "As", "As", "As", "As", "Al", "Al", "Al", "Al", "Al", "As", "As", "As", "As", "As", "Al", "Al", "Al", "Al", "Al", "As", "As", "As", "As", "As", "Al", "Al", "Al", "Al", "Al", "As", "As", "As", "As", "As", "Al", "Al", "Al", "Al", "Al", "As", "As", "As", "As", "As", "Al", "Al", "Al", "Al", "Al", "As", "As", "As", "As", "As", "Ga", "Ga", "Ga", "Ga", "Ga", "Ga", "Ga", "Ga", "Ga", "Ga", "Ga", "Ga", "Ga", "Ga", "Ga", "Ga", "Ga", "Ga", "Ga", "Ga", "Ga", "Ga", "Ga", "Ga", "Ga", "Ga", "Ga", "Ga", "Ga", "Ga", "Ga", "Ga", "Ga", "Ga", "Ga", "Ga", "Ga", "Ga", "Ga", "Ga", "Ga", "Ga", "Ga", "Ga", "Ga", "Ga", "Ga"], "cartesian_positions_angstrom": [[-2.237, 1.864, -15.609], [-1.55, 10.228, -15.814], [-3.195, 6.044, -15.796], [0.099, 4.015, -15.67], [-3.833, 11.766, -15.667], [-5.803, 6.318, -15.38], [-2.168, 4.14, -14.379], [1.841, 7.495, -14.47], [-2.012, 8.018, -14.341], [2.106, 4.681, -14.245], [-5.852, 4.129, -14.134], [-0.009, 4.113, -12.812], [3.926, 7.961, -12.878], [-3.985, 8.05, -12.804], [-0.015, 7.936, -12.825], [-3.931, 3.941, -12.638], [-0.023, 2.006, -11.492], [-4.019, 6.044, -11.351], [0.032, 9.924, -11.331], [-0.034, 6.024, -11.285], [-3.999, 10.04, -11.338], [-6.056, 6.018, -9.991], [-1.972, 1.984, -9.953], [2.015, 6.008, -9.923], [-1.989, 10.029, -9.93], [-2.044, 6.038, -9.893], [-6.019, 4.025, -8.537], [-2.013, 3.997, -8.525], [1.992, 3.99, -8.526], [2.027, 8.021, -8.512], [-2.015, 8.04, -8.486], [-4.017, 4.012, -7.105], [-8.015, 4.005, -7.096], [-0.008, 4.011, -7.1], [-4.03, 8.019, -7.092], [0.009, 8.032, -7.095], [-0.001, 10.038, -5.676], [-4.014, 6.013, -5.675], [-4.016, 10.028, -5.674], [0.001, 2.003, -5.678], [0.002, 6.019, -5.68], [2.007, 6.021, -4.257], [-2.007, 2.007, -4.257], [-2.007, 6.021, -4.257], [-2.007, 10.034, -4.257], [-6.021, 6.021, -4.257], [2.007, 8.028, -2.838], [-2.007, 4.014, -2.838], [-2.007, 8.028, -2.838], [-6.021, 4.014, -2.838], [2.007, 4.014, -2.838], [-4.014, 8.028, -1.419], [4.014, 8.028, -1.419], [0.0, 4.014, -1.419], [0.0, 8.028, -1.419], [-4.014, 4.014, -1.419], [-4.014, 10.034, 0.0], [0.0, 2.007, 0.0], [0.0, 6.021, 0.0], [-4.014, 2.007, 0.0], [-4.014, 6.021, 0.0], [-2.007, 6.021, 1.419], [-2.007, 10.034, 1.419], [-6.021, 6.021, 1.419], [2.007, 6.021, 1.419], [-2.007, 2.007, 1.419], [-2.007, 8.028, 2.838], [-6.021, 4.014, 2.838], [2.007, 4.014, 2.838], [2.007, 8.028, 2.838], [-2.007, 4.014, 2.838], [0.0, 4.014, 4.257], [0.0, 8.028, 4.257], [-4.014, 4.014, 4.257], [-4.014, 8.028, 4.257], [0.0, 0.0, 4.257], [0.012, 6.022, 5.676], [-4.013, 2.004, 5.678], [-4.008, 6.02, 5.672], [-4.015, 10.034, 5.678], [-0.008, 2.008, 5.672], [-1.996, 6.023, 7.089], [-6.023, 6.026, 7.078], [-2.009, 2.001, 7.102], [-2.008, 10.027, 7.098], [2.012, 6.022, 7.11], [-1.98, 4.019, 8.504], [-6.016, 4.025, 8.484], [1.996, 8.027, 8.534], [-2.029, 8.018, 8.522], [-6.008, 8.015, 8.519], [-4.002, 4.059, 9.887], [4.031, 8.018, 9.914], [0.023, 3.999, 9.938], [-0.032, 8.023, 9.948], [-4.025, 7.995, 9.97], [-4.065, 2.071, 11.274], [0.038, 1.978, 11.364], [-3.972, 10.034, 11.35], [-0.034, 5.993, 11.363], [-3.968, 5.988, 11.412], [-1.982, 10.146, 12.842], [-2.043, 1.995, 12.661], [-5.973, 5.801, 12.813], [2.024, 6.278, 12.665], [-1.984, 5.927, 12.944], [-1.637, 8.075, 14.216], [1.125, 8.198, 14.186], [-6.604, 3.969, 14.523], [-2.046, 3.812, 14.382], [-5.838, 7.16, 14.927], [2.148, 5.752, 15.148], [-0.533, 1.514, 15.274], [-0.313, 6.724, 15.927], [-3.55, 8.462, 15.872], [-4.201, 4.011, 15.694], [1.875, 8.128, 16.692], [-2.099, 10.469, 16.64], [-0.06, 4.171, 16.073], [-4.268, 6.283, 16.948], [-4.634, 10.194, 17.56], [-0.522, 8.44, 17.835], [-6.77, 6.563, 17.637], [-2.338, 4.426, 17.486], [1.642, 4.896, 18.843], [-2.384, 6.953, 18.644], [-0.315, 0.778, 18.436], [-4.25, 2.911, 18.486], [-4.898, 6.812, 19.577], [-0.905, 4.887, 19.621], [-2.805, 10.983, 19.475], [1.365, 8.992, 19.57], [0.913, 6.705, 20.565], [-3.034, 8.708, 20.531], [-0.803, 2.589, 20.623], [-4.948, 4.538, 20.566], [-5.655, 8.564, 21.538], [-1.614, 6.641, 21.48], [-7.362, 4.758, 21.564], [-3.37, 2.637, 21.47], [0.87, 3.209, 23.11], [-3.366, 5.134, 22.592], [2.805, 7.264, 22.339], [-1.092, 9.144, 22.364], [-5.762, 5.128, 23.716], [-1.641, 3.16, 23.348], [-3.677, 9.111, 23.149], [0.354, 7.008, 23.34]]}}, {"contact_face": "(010)", "contact_strains_percent": [0.4, -0.8], "area_angstrom2": 80.6, "formula": "Al40As48Ga62", "electron_barrier_eV": 1.03, "hole_barrier_eV": 0.96, "interface_energy_J_per_m2": 0.69, "k_mesh": [4, 4, 1], "largest_force_eV_per_angstrom": 0.049, "relaxation_settled": true, "thickest_mixed_layer_angstrom": 1.5, "contact_atoms": 62, "contact_atoms_over_3.6_angstrom_from_the_semiconductors": 45, "structure_from_the_learned_potential": {"lattice_angstrom": [[4.014, 8.028, 0.0], [-8.028, 4.014, 0.0], [-1.478, -0.848, 40.599]], "species": ["Ga", "Ga", "Ga", "Ga", "Ga", "Ga", "Ga", "Ga", "Ga", "As", "Ga", "Ga", "Ga", "Ga", "Ga", "As", "As", "As", "As", "As", "Al", "Al", "Al", "Al", "Al", "As", "As", "As", "As", "As", "Al", "Al", "Al", "Al", "Al", "As", "As", "As", "As", "As", "Al", "Al", "Al", "Al", "Al", "As", "As", "As", "As", "As", "Al", "Al", "Al", "Al", "Al", "As", "As", "As", "As", "As", "Al", "Al", "Al", "Al", "Al", "As", "As", "As", "As", "As", "Al", "Al", "Al", "Al", "Al", "As", "As", "As", "As", "As", "Al", "Al", "Al", "Al", "Al", "As", "As", "As", "As", "As", "Al", "Al", "Al", "Al", "Al", "As", "As", "As", "As", "As", "Ga", "Ga", "Ga", "Ga", "Ga", "As", "As", "Ga", "Ga", "Ga", "Ga", "Ga", "Ga", "Ga", "Ga", "Ga", "Ga", "Ga", "Ga", "Ga", "Ga", "Ga", "Ga", "Ga", "Ga", "Ga", "Ga", "Ga", "Ga", "Ga", "Ga", "Ga", "Ga", "Ga", "Ga", "Ga", "Ga", "Ga", "Ga", "Ga", "Ga", "Ga", "Ga", "Ga", "Ga", "Ga", "Ga", "Ga", "Ga", "Ga"], "cartesian_positions_angstrom": [[-1.644, 10.293, -15.503], [-1.1, 1.663, -15.269], [-3.318, 6.058, -15.447], [-0.287, 5.796, -14.926], [-6.506, 6.327, -14.956], [2.22, 4.816, -14.594], [-2.219, 3.846, -14.442], [-1.841, 8.01, -14.492], [1.858, 7.508, -14.398], [-6.009, 4.123, -13.973], [-0.069, 4.019, -12.926], [-3.966, 8.064, -12.976], [-3.98, 4.012, -12.657], [3.9, 7.961, -12.787], [0.032, 7.956, -12.738], [-0.039, 2.013, -11.431], [-3.984, 6.103, -11.401], [0.014, 5.963, -11.314], [0.004, 9.983, -11.331], [-4.013, 9.977, -11.37], [-6.027, 6.038, -10.008], [-2.007, 6.042, -9.933], [-1.997, 2.01, -9.936], [2.024, 5.982, -9.925], [-2.019, 10.029, -9.935], [-6.022, 4.035, -8.561], [2.028, 8.018, -8.534], [-2.022, 4.022, -8.528], [-2.002, 8.036, -8.505], [2.001, 3.984, -8.517], [0.012, -0.0, -7.104], [-4.016, 8.019, -7.092], [-4.026, 4.017, -7.107], [-0.011, 4.011, -7.1], [0.016, 8.032, -7.098], [-0.001, 10.04, -5.683], [-4.016, 6.015, -5.677], [-4.012, 10.034, -5.683], [-0.001, 2.005, -5.682], [0.001, 6.021, -5.684], [2.007, 6.021, -4.257], [-2.007, 2.007, -4.257], [-2.007, 6.021, -4.257], [-2.007, 10.034, -4.257], [-6.021, 6.021, -4.257], [2.007, 8.028, -2.838], [-2.007, 4.014, -2.838], [-2.007, 8.028, -2.838], [-6.021, 4.014, -2.838], [2.007, 4.014, -2.838], [-4.014, 8.028, -1.419], [4.014, 8.028, -1.419], [0.0, 4.014, -1.419], [0.0, 8.028, -1.419], [-4.014, 4.014, -1.419], [-4.014, 10.034, 0.0], [0.0, 2.007, 0.0], [0.0, 6.021, 0.0], [-4.014, 2.007, 0.0], [-4.014, 6.021, 0.0], [-2.007, 6.021, 1.419], [-2.007, 10.034, 1.419], [-6.021, 6.021, 1.419], [2.007, 6.021, 1.419], [-2.007, 2.007, 1.419], [-2.007, 8.028, 2.838], [-6.021, 4.014, 2.838], [2.007, 4.014, 2.838], [2.007, 8.028, 2.838], [-2.007, 4.014, 2.838], [0.0, 4.014, 4.257], [0.0, 8.028, 4.257], [-4.014, 4.014, 4.257], [-4.014, 8.028, 4.257], [0.0, 0.0, 4.257], [0.001, 6.02, 5.683], [-4.018, 2.007, 5.68], [-4.008, 6.021, 5.683], [-4.016, 10.035, 5.683], [0.001, 2.006, 5.681], [-6.014, 6.018, 7.095], [2.004, 6.027, 7.102], [-2.011, 2.004, 7.093], [-2.011, 10.04, 7.101], [-2.001, 6.01, 7.105], [-6.016, 8.027, 8.518], [2.006, 8.035, 8.536], [-6.023, 4.018, 8.533], [-1.998, 8.028, 8.522], [-2.014, 3.996, 8.532], [-4.007, 8.02, 9.93], [0.006, 3.98, 9.934], [-4.02, 3.999, 9.959], [-0.001, 8.038, 9.953], [4.01, 8.044, 9.956], [-3.965, 10.032, 11.336], [-4.051, 6.016, 11.354], [-0.014, 5.998, 11.319], [0.021, 2.004, 11.418], [-4.028, 2.003, 11.423], [-2.037, 6.023, 12.724], [-2.006, 2.255, 12.774], [2.024, 6.019, 12.66], [-2.02, 10.094, 12.865], [-5.994, 5.948, 12.889], [-2.02, 8.032, 14.196], [2.014, 4.051, 14.161], [-2.023, 4.286, 14.478], [-6.022, 3.956, 14.463], [1.959, 7.569, 14.478], [-1.695, 1.87, 15.311], [-4.025, 7.977, 15.59], [-4.078, 5.284, 15.736], [0.12, 3.964, 15.71], [-0.092, 8.176, 15.69], [0.868, 1.482, 16.187], [-4.1, 2.744, 16.157], [-4.166, 11.121, 16.012], [-3.724, 6.602, 17.991], [0.265, 4.572, 18.08], [-1.642, 10.581, 18.184], [2.542, 8.552, 17.997], [-5.943, 5.222, 18.357], [-2.186, 3.16, 18.013], [-3.947, 9.299, 17.91], [0.059, 7.262, 17.998], [-4.023, 4.087, 19.805], [-0.079, 2.311, 19.577], [-2.005, 8.184, 19.453], [2.066, 6.234, 19.394], [-1.75, 5.501, 19.436], [-5.685, 7.605, 19.502], [0.391, 9.446, 19.64], [-3.654, 11.661, 19.742], [-4.657, 4.472, 22.196], [-0.765, 2.603, 21.97], [-2.687, 8.515, 21.844], [1.3, 6.49, 21.801], [-2.91, 11.13, 22.078], [0.9, 9.194, 22.085], [-5.07, 7.225, 21.912], [-1.061, 5.251, 21.91], [-0.994, 10.038, 23.744], [3.033, 8.263, 23.314], [-2.9, 6.42, 23.445], [0.948, 4.282, 23.483], [-2.668, 3.573, 23.596], [-6.701, 5.642, 23.368], [-0.423, 7.38, 23.686], [-4.791, 9.572, 23.288]]}, "structure_relaxed_in_r2scan": {"lattice_angstrom": [[4.014, 8.028, 0.0], [-8.028, 4.014, 0.0], [-1.588, -0.766, 40.632]], "species": ["Ga", "Ga", "Ga", "Ga", "Ga", "Ga", "Ga", "Ga", "Ga", "As", "Ga", "Ga", "Ga", "Ga", "Ga", "As", "As", "As", "As", "As", "Al", "Al", "Al", "Al", "Al", "As", "As", "As", "As", "As", "Al", "Al", "Al", "Al", "Al", "As", "As", "As", "As", "As", "Al", "Al", "Al", "Al", "Al", "As", "As", "As", "As", "As", "Al", "Al", "Al", "Al", "Al", "As", "As", "As", "As", "As", "Al", "Al", "Al", "Al", "Al", "As", "As", "As", "As", "As", "Al", "Al", "Al", "Al", "Al", "As", "As", "As", "As", "As", "Al", "Al", "Al", "Al", "Al", "As", "As", "As", "As", "As", "Al", "Al", "Al", "Al", "Al", "As", "As", "As", "As", "As", "Ga", "Ga", "Ga", "Ga", "Ga", "As", "As", "Ga", "Ga", "Ga", "Ga", "Ga", "Ga", "Ga", "Ga", "Ga", "Ga", "Ga", "Ga", "Ga", "Ga", "Ga", "Ga", "Ga", "Ga", "Ga", "Ga", "Ga", "Ga", "Ga", "Ga", "Ga", "Ga", "Ga", "Ga", "Ga", "Ga", "Ga", "Ga", "Ga", "Ga", "Ga", "Ga", "Ga", "Ga", "Ga", "Ga", "Ga", "Ga", "Ga"], "cartesian_positions_angstrom": [[-1.546, 10.255, -15.492], [-0.98, 1.764, -15.42], [-3.344, 5.9, -15.456], [-0.281, 5.679, -14.881], [-6.413, 6.261, -15.094], [2.2, 4.778, -14.633], [-2.234, 3.784, -14.388], [-1.823, 7.884, -14.575], [1.929, 7.576, -14.432], [-5.962, 4.11, -13.975], [-0.212, 4.065, -12.764], [-3.965, 8.089, -13.003], [-3.956, 4.003, -12.604], [3.924, 7.951, -12.824], [0.096, 8.0, -12.792], [-0.037, 1.995, -11.423], [-3.997, 6.132, -11.4], [-0.016, 6.034, -11.287], [-0.026, 9.974, -11.294], [-4.005, 9.983, -11.367], [-6.027, 6.045, -9.996], [-2.04, 6.072, -9.911], [-2.009, 2.002, -9.93], [2.024, 5.989, -9.926], [-2.033, 10.03, -9.906], [-6.023, 4.044, -8.544], [2.026, 8.016, -8.521], [-2.026, 4.027, -8.531], [-2.015, 8.044, -8.47], [1.996, 3.993, -8.51], [0.01, 0.009, -7.099], [-4.029, 8.023, -7.077], [-4.025, 4.018, -7.105], [-0.017, 4.019, -7.102], [0.015, 8.031, -7.091], [0.0, 10.041, -5.68], [-4.017, 6.014, -5.671], [-4.014, 10.042, -5.677], [-0.003, 2.013, -5.679], [0.0, 6.021, -5.678], [2.007, 6.021, -4.257], [-2.007, 2.007, -4.257], [-2.007, 6.021, -4.257], [-2.007, 10.034, -4.257], [-6.021, 6.021, -4.257], [2.007, 8.028, -2.838], [-2.007, 4.014, -2.838], [-2.007, 8.028, -2.838], [-6.021, 4.014, -2.838], [2.007, 4.014, -2.838], [-4.014, 8.028, -1.419], [4.014, 8.028, -1.419], [0.0, 4.014, -1.419], [0.0, 8.028, -1.419], [-4.014, 4.014, -1.419], [-4.014, 10.034, 0.0], [0.0, 2.007, 0.0], [0.0, 6.021, 0.0], [-4.014, 2.007, 0.0], [-4.014, 6.021, 0.0], [-2.007, 6.021, 1.419], [-2.007, 10.034, 1.419], [-6.021, 6.021, 1.419], [2.007, 6.021, 1.419], [-2.007, 2.007, 1.419], [-2.007, 8.028, 2.838], [-6.021, 4.014, 2.838], [2.007, 4.014, 2.838], [2.007, 8.028, 2.838], [-2.007, 4.014, 2.838], [0.0, 4.014, 4.257], [0.0, 8.028, 4.257], [-4.014, 4.014, 4.257], [-4.014, 8.028, 4.257], [0.0, 0.0, 4.257], [0.002, 6.018, 5.677], [-4.019, 2.004, 5.677], [-4.008, 6.017, 5.68], [-4.02, 10.033, 5.68], [0.001, 2.003, 5.678], [-6.016, 6.009, 7.1], [2.002, 6.018, 7.107], [-2.011, 1.991, 7.095], [-2.014, 10.027, 7.1], [-2.0, 5.999, 7.103], [-6.027, 8.017, 8.518], [2.004, 8.025, 8.533], [-6.022, 4.004, 8.525], [-1.999, 8.011, 8.509], [-2.011, 3.984, 8.524], [-4.008, 8.002, 9.917], [-0.004, 3.96, 9.947], [-4.016, 3.976, 9.951], [-0.008, 8.026, 9.953], [4.013, 8.028, 9.954], [-3.963, 10.007, 11.314], [-4.064, 5.998, 11.332], [-0.028, 5.984, 11.318], [0.018, 1.98, 11.426], [-4.026, 1.99, 11.412], [-2.063, 6.024, 12.711], [-2.009, 2.042, 12.832], [2.03, 5.993, 12.646], [-2.026, 10.088, 12.851], [-5.992, 5.898, 12.881], [-2.05, 8.01, 14.162], [2.029, 4.017, 14.143], [-1.967, 4.192, 14.341], [-5.968, 3.959, 14.503], [1.967, 7.782, 14.23], [-1.709, 1.89, 15.505], [-4.021, 8.105, 15.578], [-3.774, 5.061, 15.986], [0.13, 3.985, 15.688], [-0.062, 8.0, 15.596], [0.99, 1.527, 16.241], [-4.356, 2.526, 16.054], [-4.205, 11.221, 15.84], [-3.735, 6.776, 17.88], [0.245, 4.573, 18.059], [-1.589, 10.673, 18.262], [2.509, 8.659, 17.988], [-5.861, 5.291, 18.399], [-2.371, 3.235, 17.977], [-3.913, 9.469, 17.826], [0.06, 7.289, 17.962], [-4.071, 4.149, 19.914], [-0.066, 2.336, 19.561], [-1.993, 8.184, 19.374], [2.06, 6.221, 19.349], [-1.842, 5.488, 19.387], [-5.678, 7.622, 19.519], [0.37, 9.487, 19.666], [-3.66, 11.698, 19.692], [-4.661, 4.439, 22.306], [-0.79, 2.625, 21.919], [-2.628, 8.445, 21.798], [1.302, 6.539, 21.76], [-2.812, 11.052, 22.019], [0.858, 9.236, 22.155], [-5.02, 7.214, 21.924], [-1.019, 5.301, 21.849], [-0.959, 10.18, 23.912], [3.06, 8.239, 23.248], [-2.881, 6.405, 23.494], [0.973, 4.323, 23.498], [-2.52, 3.635, 23.598], [-6.748, 5.689, 23.297], [-0.405, 7.421, 23.726], [-4.799, 9.614, 23.306]]}}], "notes_on_the_results": {"notes": ["in cells 1 and 2 the two interfaces together are rich in the semiconductor's anions, as the search could choose among a face's endings and add atoms; a real contact with fewer to draw on could have another barrier", "the chemical potentials given are in the middle of the range that the two crystals allow; the search could add or remove atoms at those, as if from a reservoir, and the interface energy includes what that gained; had the two crystals been their only source, with pure elements left over, the same cells would give about 1.1 J/m², or less if those elements reacted in turn", "in 1 of its 2 cells the two crystals have mixed, so the interface isn't abrupt: the barrier there is that of the mixed layer found, and not of the contact's own crystal and face, and the interface energy includes the heat of that reaction, as far as this thin cell and short search let it go"]}, "run_times": ["structure search with the learned potential PET-MAD, 2 runs (148 to 150 atoms): 554 to 569 s each on 16 vCPUs (AMD EPYC, Intel Xeon).", "r²SCAN relaxation in our DFT code, 2 runs (148 to 150 atoms): 162 to 592 s each on 16 vCPUs (Intel Xeon).", "r²SCAN single point in our DFT code (148 atoms): 698 s on 60 vCPUs (AMD EPYC).", "r²SCAN single point in our DFT code (150 atoms): 198 s on 60 vCPUs (AMD EPYC)."]}